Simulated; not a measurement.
{"formula": "Ag3AsS4", "space_group": "P-43n", "property": "spin–orbit splittings at the band edges", "method": {"name": "r²SCAN with spin–orbit coupling", "program": "dft", "known_error": "In our tests on 11 semiconductors with no atom heavier than tellurium, r²SCAN's split-off energies were typically 5% under the measured ones (in Carrier and Wei, arXiv:cond-mat/0403409), while its gaps are usually too narrow, and its spin splittings have had only one test against measurement (Sakano et al., arXiv:1205.3005)."}, "notes": ["The bands, and so the gap, were made self-consistent with spin–orbit coupling, with no atom moved.", "The remaining notes are on the crystal's structure and ground state.", "r²SCAN puts Cu's and Ag's filled d levels too high, so such a compound's gap is typically 0.6 to 1.1 eV too narrow, and can close."], "structure": {"cell": {"a": 7.022}, "sites": [["Ag", "6c", 0.25, 0.5, 0], ["As", "2a", 0, 0, 0], ["S", "8e", 0.18, 0.18, 0.18]], "relaxed_in": "r²SCAN", "starting_structure": "a calculated one from the Open Quantum Materials Database"}, "values": {"r²SCAN_gap_without_the_coupling_eV": 0.7, "r²SCAN_gap_with_the_coupling_eV": 0.69, "valence_top_at": "Γ", "conduction_bottom_at": "Γ", "valence_split_off_energy_eV": 0.003, "valence_spin_splitting_meV": 0, "conduction_spin_splitting_meV": 0, "conduction_spin_splitting_coefficient_α_eV_Å": "under 0.05"}, "ground_state": {"method": "r²SCAN", "program": "dft", "energy_above_hull_meV_per_atom": 34, "magnetic_order": "none"}, "notes_on_the_results": {"notes": ["Without the coupling, the valence edge at Γ is a threefold level. The coupling splits it by under 3.0 meV.", "Without the coupling, the conduction edge isn't a threefold level that lies clear of the other bands, so it gets no split-off energy.", "Spins at the valence edge: the band's two branches lie within 1 meV of each other. At Γ the level is fourfold, or nearly, so no one linear coefficient describes it.", "Spins at the conduction edge: the band's two branches lie within 1 meV of each other. Near Γ they have no splitting that is linear in k, or one with a coefficient under 0.05 eV Å.", "The remaining notes are on the crystal's structure and ground state.", "The crystal lies 34 meV per atom above another structure of this formula, a measured one (COD 1509825) in space group Pmn2_1."]}, "run_times": {"this_property": ["r²SCAN+SOC single point with band energies (16 atoms, 54 k-points, with a search for the band edges over many further k-points): 57 s on 16 vCPUs (AMD EPYC)."]}}